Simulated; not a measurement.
{"series": "Capture at the levels of Nb_C in diamond", "what_changes": "the charge", "about": "These values are gathered from the members' own records, and the series may have further members that aren't given here. A pair of members is compared in the methods that have both. The methods disagree on it if two put it in opposite orders, each by more than any stated margin, and it's otherwise too close to tell if one is within that margin. Signs are counted likewise. A percentage is null where the mean size is within the margin. Agreement between methods doesn't show that they're right.", "quantities": [{"quantity": "the level above the valence band, in eV", "methods_and_checks": ["DFT, in supercells of 120 to 224 sites, with the screened hybrid HSE06, r²SCAN with 1/ε∞ of exact exchange (DD-r²SCAN), the middle-range hybrid HISS and plain r²SCAN. Each has its own band edges and its own curves, along the line between the two charges' minima. A small v is a vacancy. HSE06's levels passed their lab check, missing 55 measured ones, mostly in Si, Ge and GaN, by 0.13 eV on average (10% of the gap), while HISS's and r²SCAN's failed it. HSE06's differences within a host missed by 0.14 eV, nearly their own mean size, its only three in oxides were about 0.4 eV too shallow, and no gate oxide or silicon nitride was checked."], "members": [{"member": "(+1/0)", "note": "Its own record has further notes.", "HSE06": 2.49, "DD-r²SCAN": 2.54, "HISS": 2.77, "r²SCAN": 1.96}, {"member": "(0/-1)", "HSE06": 3.68, "DD-r²SCAN": 3.75, "HISS": 4.13, "r²SCAN": 3.08}], "agreement": {"margin": 0.03, "all methods": {"on_each_member's_sign": {"agree": 2, "disagree": 0}, "on_each_pair's_order": {"agree": 1, "disagree": 0}}, "DD-r²SCAN against HSE06": {"on_each_member's_sign": {"agree": 2, "disagree": 0}, "on_each_pair's_order": {"agree": 1, "disagree": 0}, "mean_difference": 0.06, "mean_absolute_difference_as_percent_of_the_mean_size": 1.9, "mean_absolute_difference_in_changes_between_members_as_percent_of_their_mean_size": 1.7}, "HISS against HSE06": {"on_each_member's_sign": {"agree": 2, "disagree": 0}, "on_each_pair's_order": {"agree": 1, "disagree": 0}, "mean_difference": 0.365, "mean_absolute_difference_as_percent_of_the_mean_size": 11.8, "mean_absolute_difference_in_changes_between_members_as_percent_of_their_mean_size": 14.3}, "r²SCAN against HSE06": {"on_each_member's_sign": {"agree": 2, "disagree": 0}, "on_each_pair's_order": {"agree": 1, "disagree": 0}, "mean_difference": -0.565, "mean_absolute_difference_as_percent_of_the_mean_size": 18.3, "mean_absolute_difference_in_changes_between_members_as_percent_of_their_mean_size": 5.9}}}, {"quantity": "the mean of the two charges' relaxation energies, in eV", "methods_and_checks": ["DFT, in supercells of 120 to 224 sites, with the screened hybrid HSE06, r²SCAN with 1/ε∞ of exact exchange (DD-r²SCAN), the middle-range hybrid HISS and plain r²SCAN. Each has its own band edges and its own curves, along the line between the two charges' minima. A small v is a vacancy. These missed their lab check: 20 in HSE06, mostly in GaN, were too large by 0.17 eV on average (53% of their mean), as an offset and not a factor, though changes within a host were good to 28%."], "members": [{"member": "(+1/0)", "note": "Its own record has further notes.", "HSE06": 0.68, "DD-r²SCAN": 0.67, "HISS": 0.7, "r²SCAN": 0.64}, {"member": "(0/-1)", "HSE06": 0.05, "DD-r²SCAN": 0.05, "HISS": 0.06, "r²SCAN": 0.05}], "agreement": {"margin": 0.03, "all methods": {"on_each_member's_sign": {"agree": 2, "disagree": 0}, "on_each_pair's_order": {"agree": 1, "disagree": 0}}, "DD-r²SCAN against HSE06": {"on_each_member's_sign": {"agree": 2, "disagree": 0}, "on_each_pair's_order": {"agree": 1, "disagree": 0}, "mean_difference": -0.005, "mean_absolute_difference_as_percent_of_the_mean_size": 1.4, "mean_absolute_difference_in_changes_between_members_as_percent_of_their_mean_size": 1.6}, "HISS against HSE06": {"on_each_member's_sign": {"agree": 2, "disagree": 0}, "on_each_pair's_order": {"agree": 1, "disagree": 0}, "mean_difference": 0.015, "mean_absolute_difference_as_percent_of_the_mean_size": 4.1, "mean_absolute_difference_in_changes_between_members_as_percent_of_their_mean_size": 1.6}, "r²SCAN against HSE06": {"on_each_member's_sign": {"agree": 2, "disagree": 0}, "on_each_pair's_order": {"agree": 1, "disagree": 0}, "mean_difference": -0.02, "mean_absolute_difference_as_percent_of_the_mean_size": 5.5, "mean_absolute_difference_in_changes_between_members_as_percent_of_their_mean_size": 6.3}}}]}